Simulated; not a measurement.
{"formula": "MnI2", "space_group": "P-3m1", "property": "the gap and the moments in a hybrid functional", "method": {"name": "a hybrid functional, starting from the crystal as relaxed in r²SCAN+U+rVV10 (U = 1.7 eV on Mn)", "program": "dft", "settings": {"hybrid": "PBE0"}, "run_in": "PBE0", "as_run": ["The DFT code calculated the crystal as relaxed in r²SCAN+U+rVV10, with no atom moved and in its magnetic order, in PBE0, which has 25% exact exchange at every range, with the rest of exchange and correlation from PBE."], "in_general": "Bands and any moments are made self-consistent in the hybrid from the ground state's magnetic order, with atoms held and without spin–orbit coupling. The less a crystal screens, the more exact exchange it needs. In our tests against 125 nonmagnetic solids' measured gaps, HSE06 was mostly nearer where PBE0 gave under 5 eV, which averaged 0.5 too wide. PBE0 was nearer above. Beyond 6.5 eV both fell short. The DFT code gives the levels and the moments, and our own scripts find the band edges among them.", "caveats": ["Spin–orbit coupling, which is left out, may narrow this gap. In our tests on 207 iodides, pooled over methods from PBE and r²SCAN to hybrids and G₀W₀, it took 0.2 eV off the gap in the median, and up to 0.5."]}, "structure": {"cell": {"a": 4.144, "c": 6.843}, "sites": [["Mn", "1a", 0, 0, 0], ["I", "2d", "1/3", "2/3", 0.2438]], "relaxed_in": "r²SCAN+U+rVV10 (U = 1.7 eV on Mn)", "starting_structure": "a calculated one from the Materials Project"}, "values": {"band_gap_by_PBE0_in_eV": 3.98}, "notes_on_the_results": {"notes": ["The DFT code calculated the crystal as relaxed in r²SCAN+U+rVV10, with no atom moved and in its magnetic order, in PBE0, which has 25% exact exchange at every range, with the rest of exchange and correlation from PBE.", "Band gap (PBE0): 3.98 eV, indirect. The least direct gap is 4.24 eV. That is in the zone of the magnetic cell, which is twice as large as the crystal's primitive cell and folds its bands. Spin–orbit coupling, which is left out, may narrow this gap. In our tests on 207 iodides, pooled over methods from PBE and r²SCAN to hybrids and G₀W₀, it took 0.2 eV off the gap in the median, and up to 0.5. r²SCAN+U+rVV10's own gap is 2.82 eV, and its least direct gap is 3.05 eV.", "Moments in PBE0: Mn 4.63 (4.63 before) μB, with a net moment of 0.00 μB per formula unit."]}, "run_times": {"this_calculation": ["PBE0 single point with band energies (6 atoms, 50 k-points, bands at 3 k-points, spin-polarised): 33 s on 16 vCPUs (AMD EPYC)."]}}